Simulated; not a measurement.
{"formula": "LiNi(SO4)F", "space_group": "P-1", "property": "phonon spectrum", "method": {"name": "harmonic phonons by finite displacements in r²SCAN+U", "program": "The DFT code for the forces and phonopy 4.13 for the interpolation, with our own scripts for the force constants and sums", "known_error": "In our tests of r²SCAN on magnetic insulators, mostly with a U, the highest optical frequency at Γ, without any longitudinal shift, was typically 1% from the measured one and at worst 35% (17 crystals), and the entropy, which lacks the spins' part, up to 22% too low (4)."}, "notes": ["The force constants are from frozen waves at 8 distinct wavevectors, on a superlattice that is at least 10 Å across.", "The LO–TO splitting is from Born charges and ε∞ found by perturbation theory with PBEsol+U, on the crystal as relaxed in PBEsol+U, with a U of 6.2 eV on Ni, so the longitudinal modes and the highest frequency are less sure than the rest.", "The optical frequencies at Γ are without the shift of the longitudinal modes.", "The sums over the modes are given whether or not the crystal survives to each temperature, and leave out anharmonicity, thermal expansion and the spins' part.", "An instability between the calculated wavevectors could be missed, as could a weak one to a uniform strain.", "The Debye temperature is that of a Debye spectrum with the same mean frequency, and can lie far from the usual one, which rests on the sound waves.", "The dispersion's lines are in the reciprocal axes of the conventional cell, and run from Γ up to the wave that doubles the primitive cell. A point with * is interpolated, which is least sure for the lowest branches, and can make a real mode imaginary. At ζ = 0 the longitudinal modes have their shift for that direction.", "Wavevectors q are in the reciprocal axes of the conventional cell.", "The remaining notes are on the crystal's structure and ground state.", "In our tests on oxides of divalent Mn or Ni, the gap in r²SCAN with a U was mostly too narrow, by up to 1.8 eV.", "r²SCAN+U can choose the wrong magnetic order, or give one to a crystal that really has none."], "values": {"has_imaginary_modes": false, "highest_frequency_cm-1": 1240, "optical_frequencies_at_gamma_cm-1": [82, 94, 133, 140, 163, 174, 190, 205, 208, 217, 219, 226, 228, 235, 238, 250, 260, 286, 299, 299, 339, 363, 391, 439, 458, 462, 478, 479, 496, 535, 542, 613, 619, 622, 633, 644, 648, 996, 1000, 1063, 1084, 1095, 1104, 1144, 1184], "highest_longitudinal_frequency_at_gamma_cm-1": 1238, "frequencies_at_zone_boundary_cm-1": {"q = (0, 0, 1/2)": [55, 80, 84, 95, 109, 115, 141, 151, 158, 171, 190, 195, 216, 224, 228, 238, 242, 258, 259, 281, 305, 312, 318, 320, 371, 373, 449, 451, 480, 485, 488, 499, 538, 543, 616, 622, 627, 636, 641, 651, 997, 1000, 1061, 1092, 1108, 1110, 1192, 1203], "q = (0, 1/2, 0)": [60, 76, 108, 116, 132, 136, 147, 161, 170, 185, 188, 199, 200, 211, 226, 229, 248, 248, 260, 260, 277, 303, 305, 353, 359, 400, 446, 447, 453, 480, 486, 505, 548, 557, 608, 626, 628, 637, 638, 653, 995, 996, 1079, 1090, 1094, 1154, 1158, 1197], "q = (1/2, 0, 1/2)": [64, 90, 100, 121, 127, 146, 154, 163, 170, 172, 194, 200, 208, 208, 228, 228, 243, 252, 255, 270, 297, 300, 324, 348, 359, 366, 447, 447, 470, 481, 497, 503, 551, 552, 609, 621, 621, 629, 655, 657, 996, 1001, 1075, 1079, 1095, 1118, 1174, 1217], "q = (0, 1/2, 1/2)": [70, 94, 110, 128, 135, 140, 156, 158, 161, 163, 172, 181, 207, 218, 221, 230, 244, 262, 266, 277, 288, 304, 317, 326, 363, 383, 445, 451, 467, 478, 490, 501, 543, 576, 614, 622, 628, 632, 639, 651, 995, 997, 1079, 1087, 1092, 1135, 1173, 1193], "q = (1/2, 0, 0)": [79, 81, 100, 117, 136, 136, 150, 166, 171, 185, 191, 200, 204, 218, 230, 232, 234, 248, 257, 258, 280, 284, 309, 352, 368, 393, 441, 452, 471, 475, 487, 503, 547, 549, 612, 619, 625, 628, 655, 657, 998, 1000, 1074, 1080, 1109, 1109, 1160, 1240], "q = (1/2, 1/2, 1/2)": [87, 97, 107, 141, 142, 149, 160, 163, 179, 180, 188, 188, 200, 210, 228, 232, 243, 247, 270, 272, 279, 289, 329, 330, 362, 383, 442, 451, 470, 475, 485, 504, 547, 550, 610, 625, 625, 628, 650, 652, 996, 996, 1074, 1104, 1104, 1137, 1163, 1202], "q = (1/2, 1/2, 0)": [108, 114, 117, 117, 146, 148, 155, 155, 173, 185, 192, 199, 209, 212, 224, 229, 233, 234, 257, 270, 280, 295, 308, 348, 353, 400, 439, 449, 468, 477, 492, 496, 540, 548, 616, 616, 628, 630, 652, 653, 994, 997, 1084, 1093, 1104, 1132, 1174, 1204]}, "dispersion_cm-1": {"(ζ, 0, 0)": {"ζ = 0": [0, 0, 0, 82, 95, 133, 141, 163, 175, 193, 206, 208, 217, 219, 226, 232, 235, 239, 250, 269, 286, 299, 301, 363, 379, 396, 439, 458, 463, 479, 484, 496, 535, 559, 616, 622, 624, 633, 648, 652, 1000, 1000, 1063, 1084, 1096, 1104, 1184, 1236], "ζ = 1/4*": [42, 59, 92, 95, 116, 134, 151, 156, 174, 184, 196, 201, 209, 217, 228, 236, 238, 241, 258, 269, 284, 285, 306, 360, 378, 390, 442, 452, 470, 475, 487, 499, 539, 555, 611, 620, 625, 633, 650, 655, 999, 1000, 1067, 1086, 1096, 1112, 1170, 1238], "ζ = 1/2": [79, 81, 100, 117, 136, 136, 150, 166, 171, 185, 191, 200, 204, 218, 230, 232, 234, 248, 257, 258, 280, 284, 309, 352, 368, 393, 441, 452, 471, 475, 487, 503, 547, 549, 612, 619, 625, 628, 655, 657, 998, 1000, 1074, 1080, 1109, 1109, 1160, 1240]}, "(0, ζ, 0)": {"ζ = 0": [0, 0, 0, 82, 100, 133, 141, 163, 174, 191, 207, 208, 219, 226, 227, 235, 238, 250, 250, 261, 289, 299, 312, 350, 363, 398, 439, 458, 462, 479, 480, 498, 535, 561, 614, 622, 627, 633, 644, 648, 996, 1000, 1063, 1090, 1104, 1135, 1184, 1192], "ζ = 1/4*": [42, 54, 95, 107, 114, 133, 140, 150, 163, 184, 191, 206, 213, 221, 223, 235, 241, 252, 260, 267, 288, 297, 306, 349, 364, 398, 441, 454, 457, 480, 482, 501, 541, 560, 610, 625, 626, 636, 642, 651, 995, 999, 1071, 1089, 1100, 1143, 1173, 1195], "ζ = 1/2": [60, 76, 108, 116, 132, 136, 147, 161, 170, 185, 188, 199, 200, 211, 226, 229, 248, 248, 260, 260, 277, 303, 305, 353, 359, 400, 446, 447, 453, 480, 486, 505, 548, 557, 608, 626, 628, 637, 638, 653, 995, 996, 1079, 1090, 1094, 1154, 1158, 1197]}, "(0, 0, ζ)": {"ζ = 0": [0, 0, 0, 82, 100, 133, 140, 163, 175, 190, 207, 208, 219, 224, 226, 235, 238, 245, 250, 282, 297, 299, 314, 339, 363, 391, 439, 458, 462, 479, 493, 506, 535, 547, 618, 622, 630, 633, 645, 648, 997, 1000, 1063, 1090, 1104, 1113, 1184, 1206], "ζ = 1/4*": [39, 49, 71, 81, 97, 132, 143, 152, 167, 180, 194, 209, 215, 224, 229, 237, 241, 243, 264, 280, 298, 307, 315, 332, 366, 383, 443, 456, 471, 479, 493, 503, 536, 545, 617, 622, 629, 635, 643, 650, 997, 1000, 1062, 1091, 1105, 1112, 1187, 1205], "ζ = 1/2": [55, 80, 84, 95, 109, 115, 141, 151, 158, 171, 190, 195, 216, 224, 228, 238, 242, 258, 259, 281, 305, 312, 318, 320, 371, 373, 449, 451, 480, 485, 488, 499, 538, 543, 616, 622, 627, 636, 641, 651, 997, 1000, 1061, 1092, 1108, 1110, 1192, 1203]}}, "density_of_states": {"bin_width_cm-1": 100, "percent_of_modes": [5, 19, 21, 9, 11, 6, 12, 0, 0, 4, 5, 6, 1]}, "mean_frequency_cm-1": 459, "mean_frequency_by_element_cm-1": {"Li": 355, "Ni": 222, "S": 691, "O": 521, "F": 324}, "debye_temperature_of_the_mean_frequency_K": 881, "widest_gap_cm-1": 335, "branch_groups": [{"branches": 26, "range_cm-1": [0, 410], "kinetic_energy_percent": {"O": 39, "Ni": 22, "Li": 16, "F": 15}}, {"branches": 8, "range_cm-1": [438, 590], "kinetic_energy_percent": {"O": 50, "F": 24, "Li": 20}}, {"branches": 6, "range_cm-1": [605, 659], "kinetic_energy_percent": {"O": 76, "S": 20}}, {"branches": 2, "range_cm-1": [994, 1001], "kinetic_energy_percent": {"O": 98}}, {"branches": 6, "range_cm-1": [1061, 1240], "kinetic_energy_percent": {"O": 56, "S": 43}}], "zero_point_energy_meV_per_atom": 85.4, "vibrational_free_energy_meV_per_atom": {"50 K": 85, "100 K": 84, "200 K": 76, "298 K": 62, "600 K": -15, "1000 K": -169}, "vibrational_entropy_J_per_K_mol_atoms": {"50 K": 1.0, "100 K": 4.1, "200 K": 11.1, "298 K": 17.2, "600 K": 30.9, "1000 K": 42.6}, "isochoric_heat_capacity_J_per_K_mol_atoms": {"50 K": 2.4, "100 K": 7.0, "200 K": 13.4, "298 K": 17.0, "600 K": 21.9, "1000 K": 23.7}, "isochoric_specific_heat_at_298_K_J_per_g_K": 0.753, "mean_on_site_force_constant_N_per_m": {"Li": 61, "Ni": 214, "S": 1237, "O": 370, "F": 141}, "rms_displacement_along_one_axis_at_298_K_Å": {"Li": 0.141, "Ni": 0.086, "S": 0.084, "O": 0.109, "F": 0.103}, "rms_displacement_along_one_axis_at_0_K_Å": {"Li": 0.092, "Ni": 0.041, "S": 0.041, "O": 0.061, "F": 0.06}, "rms_displacement_by_axis_at_298_K_Å": {"Li": {"a": 0.11, "b": 0.121, "c": 0.171}, "Ni": {"a": 0.082, "b": 0.081, "c": 0.085}, "S": {"a": 0.071, "b": 0.078, "c": 0.095}, "O": {"a": 0.095, "b": 0.106, "c": 0.119}, "F": {"a": 0.103, "b": 0.1, "c": 0.088}}}, "structure": {"cell": {"a": 5.122, "b": 5.377, "c": 7.135, "alpha": 106.87, "beta": 107.74, "gamma": 98.75}, "sites": [["Li", "2i", 0.2793, 0.6451, 0.2957], ["Ni", "1a", 0, 0, 0], ["Ni", "1b", 0, 0, 0.5], ["S", "2i", 0.3239, 0.6456, 0.7531], ["O", "2i", 0.0921, 0.6507, 0.8373], ["O", "2i", 0.2849, 0.7875, 0.6006], ["O", "2i", 0.3167, 0.3619, 0.6419], ["O", "2i", 0.3977, 0.2353, 0.0746], ["F", "2i", 0.1238, 0.917, 0.2583]], "relaxed_in": "r²SCAN+U (U = 2.4 eV on Ni)", "starting_structure": "a calculated one from the Open Quantum Materials Database"}, "ground_state": {"method": "r²SCAN+U", "program": "dft", "energy_above_hull_meV_per_atom": 1, "magnetic_order": "antiferromagnetic"}, "notes_on_the_results": {"notes": ["The zone's boundary is listed only where a wave doubles the cell. The softest mode there has 57% of its kinetic energy on O, 19% on Ni and 15% on S. O moves furthest.", "The forces are those of its calculated antiferromagnetic order at 0 K."]}, "run_times": {"this_property": ["r²SCAN+U single point, 232 runs (spin-polarised): from 16 s (32 atoms, 48 k-points) to 59 s (64 atoms, 24 k-points) on 16 vCPUs, summing to 2.1 h.", "PBEsol+U single point, 2 runs (32 atoms, spin-polarised): 9 s (30 k-points) and 29 s (140 k-points) on 16 vCPUs (AMD EPYC).", "PBEsol+U relaxation (32 atoms, 30 k-points, spin-polarised, 6 steps): 26 s on 16 vCPUs (Intel Xeon).", "PBEsol+U single point with band energies, 3 runs (32 atoms, 140 k-points, spin-polarised): from 24 s (bands at 15 k-points) to 57 s (bands at 116 k-points) on 16 vCPUs (AMD EPYC), summing to 2.2 min.", "PBEsol+U DFPT permittivity and Born charges with their ground state (32 atoms, 30 k-points, further k-points of its own for the field's response, spin-polarised): 53 s on 16 vCPUs (AMD EPYC).", "phonopy, phonon spectrum and thermal properties from given force constants (16 atoms): 10 s on 4 vCPUs (AMD EPYC).", "phonopy, phonon density of states from given force constants (16 atoms): 5 s on 4 vCPUs (AMD EPYC).", "phonopy, phonon dispersion from given force constants (16 atoms): 2 s on 4 vCPUs (AMD EPYC).", "Together these used 35 vCPU-hours."]}}